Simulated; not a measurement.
{"material": "amorphous SiO₂/largely crystalline HfO₂ with an oxide layer of 75% Zr and 25% Pr", "family": "dipole layers between amorphous silica and largely crystalline hafnia", "design": {"dopant": "Pr", "codopant": "Zr", "share": 75}, "added_cations_1e14_per_cm2": {"Pr": 1.81, "Zr": 5.44}, "method": "Learned potentials made this structure. NEP89 quenched the two films, and PET-MAD relaxed them, and then, with every mass set to 25 u, melted the middle of the stack at 5000 K, held it at 3200 K for 4.5 ps, cooled it to 1400 K in 9 ps and then to 100 K, and relaxed it. r²SCAN in our DFT code at 500 eV (PAW, Γ point, dipole correction) then relaxed it for up to 12 steps, towards 0.12 eV/Å. Atoms tagged 0 stayed where the potentials put them, and those tagged 2 moved as one body. The undoped stacks' and crystalline oxides' values were calculated beforehand in our DFT code, with the same PAW files. A threshold shift is the vacuum step of a blank, which is the same stack with a layer of HfO₂, less this stack's. The learned potential is poor for open 4f shells, so it melted La in place of Pr, and only the DFT relaxation tells the two apart. There Pr is trivalent, with its 4f electrons held in the core, so their levels are left out of the gap.", "check_against_measurements": "This method missed its check: for six elements, differences between mean shifts were 0.32 V off, where 0.25 was allowed and predicting no change gives 0.44. That supports a large change's direction, and not its size. The other quantities are unchecked. No measured shift was compared for Pr. No measured shift was compared for Zr.", "limits": "There is no silicon channel, gate metal or fixed charge, and the layer was put at the interface by hand. The potentials have no explicit long-range electrostatics. PET-MAD's energies favour large dipoles more than r²SCAN's do, so it probably exaggerates differences between layers. The slab's free faces can set its gap. The melt's height is fixed by an assumed volume for each oxide, which the added thickness mostly repeats.", "note": "This is one small glass. Its step scatters from glass to glass by 0.6 to 1.2 V, depending on the layer, so only the mean of many is a prediction. A state's shares are as our DFT code divides it among the atoms, and another division would give other shares.", "caution": "Some of these results are doubtful; see the notes after them.", "zero_of_the_shifts": "The blank only adds HfO₂ to HfO₂, which should shift nothing, yet its vacuum step lies 0.26 ± 0.05 V from that of the stack with no layer, for an unknown cause. So the zero of these shifts is unsure by about that much, and those from the blank were mostly more negative than the measured ones.", "threshold_shift_of_all_cells_V": {"mean": -0.261, "standard_error": 0.068, "cells": 128, "mean_from_the_stack_with_no_layer": 0.004}, "r2SCAN": {"vacuum_step_hafnia_less_silica_eV": -1.054, "slab_gap_eV": 4.124, "highest_filled_state_shares": {"O": 0.95, "Si": 0.0, "Hf": 0.05, "Zr": 0.0, "Pr": 0.0}, "lowest_empty_state_shares": {"O": 0.39, "Si": 0.01, "Hf": 0.18, "Zr": 0.4, "Pr": 0.02}, "threshold_shift_V": -0.408, "largest_force_left_eV_per_angstrom": 0.031, "dopants": {"Pr": {"effective_coordination_number": 5.26, "oxygen_bond_angstrom": 2.422, "share_of_its_oxygens_on_Si": 0.64, "share_of_its_oxygens_on_Hf": 0.36}, "Zr": {"effective_coordination_number": 5.4, "oxygen_bond_angstrom": 2.093, "share_of_its_oxygens_on_Si": 0.28, "share_of_its_oxygens_on_Hf": 0.72}}, "Si_O_Si_bridges": 42, "oxygens_on_one_Si": 12, "O_O_bonds": 0}, "structure_from_the_learned_potentials": {"cell_angstrom": [10.5, 10.5, 29.0], "elements": "O Si O O O O O O O O O O O Si Si Si O O Si Si O O O O Si Si O Si Si O Si O Si O O O O Si O Si Si O O O Si O O O O O Si O O O O O O O Si O Si O Si O O Si Si Si Si O O O Hf O O Hf Hf O O O O O O O O O O O O Hf O O O Hf O Hf O O O O O O Hf O Hf O O Hf Hf Hf O O Hf O O O Hf Hf O O O O Hf O Hf Hf O Hf O Hf O Hf O O Hf Hf O O O Hf O O O Hf O O Zr O Pr O O O O O Zr O O O O O O Zr Zr O Zr Zr Pr", "tags": "01100111000100001100110111110001100100111000001010010110000111100011001111121122222111212221111211212221112211212222112211212122112221122211121211111111111111111111111", "positions_angstrom": [[9.02, 7.674, 5.954], [8.781, 7.734, 11.875], [3.568, 8.257, 10.569], [6.569, 7.898, 8.564], [5.704, 0.952, 7.605], [2.056, 9.747, 12.18], [7.232, 8.004, 12.28], [2.794, 1.384, 9.931], [7.184, 9.766, 6.016], [5.627, 4.313, 5.388], [6.888, 3.154, 7.272], [1.048, 4.461, 11.702], [9.786, 10.264, 5.913], [10.114, 6.482, 6.292], [3.222, 9.884, 6.234], [6.782, 3.162, 5.644], [9.261, 6.236, 11.938], [0.924, 1.712, 16.463], [4.653, 4.762, 6.653], [9.652, 3.538, 5.928], [5.497, 5.849, 10.178], [1.339, 6.999, 10.717], [3.261, 10.345, 7.786], [6.195, 2.363, 9.603], [6.18, 8.561, 13.38], [2.218, 7.898, 9.672], [1.576, 9.429, 9.513], [1.74, 5.923, 11.899], [9.175, 4.836, 8.55], [6.327, 1.685, 5.154], [5.993, 0.391, 6.081], [6.833, 10.23, 9.781], [3.454, 8.834, 12.132], [0.166, 2.249, 5.787], [3.303, 5.57, 6.229], [2.992, 7.865, 13.349], [5.41, 5.811, 7.619], [2.508, 6.942, 6.646], [4.971, 1.056, 11.349], [4.713, 5.006, 11.345], [7.654, 8.959, 9.234], [2.224, 7.022, 8.238], [3.272, 8.268, 6.153], [9.987, 6.098, 7.884], [8.67, 9.215, 6.444], [1.891, 0.118, 5.612], [8.735, 8.448, 10.374], [4.352, 3.371, 7.49], [7.641, 1.182, 11.751], [10.084, 5.055, 5.482], [0.534, 0.724, 6.316], [9.752, 4.414, 9.933], [1.067, 7.062, 5.934], [2.823, 1.97, 12.646], [5.735, 4.944, 12.636], [8.748, 9.251, 8.066], [8.274, 3.358, 5.072], [9.363, 3.619, 7.511], [5.638, 2.512, 8.078], [4.173, 3.525, 10.92], [6.463, 1.089, 10.657], [3.345, 5.734, 11.828], [10.336, 3.516, 11.1], [4.597, 10.316, 5.514], [0.81, 0.624, 7.946], [6.348, 6.304, 8.819], [3.651, 2.002, 11.258], [6.302, 5.759, 13.924], [2.168, 0.381, 8.835], [7.698, 5.417, 8.814], [4.952, 9.295, 12.611], [9.311, 3.433, 12.365], [0.594, 10.199, 16.579], [2.638, 6.691, 19.324], [2.063, 9.205, 17.791], [1.922, 0.749, 23.495], [8.898, 4.702, 19.763], [7.156, 5.994, 20.13], [3.671, 7.148, 23.927], [3.671, 9.955, 23.868], [7.17, 9.957, 23.875], [7.173, 1.898, 23.926], [3.672, 4.706, 23.873], [6.491, 2.032, 16.272], [8.649, 3.632, 14.963], [10.202, 5.608, 15.721], [8.912, 4.752, 21.919], [7.562, 0.603, 19.538], [8.92, 7.474, 22.111], [8.921, 0.752, 23.497], [5.42, 10.0, 21.914], [7.171, 8.656, 20.205], [5.157, 6.277, 18.453], [5.542, 10.009, 19.697], [5.217, 1.17, 18.798], [1.922, 6.0, 23.5], [0.223, 8.908, 20.317], [3.683, 9.17, 20.148], [8.91, 10.001, 21.913], [0.014, 1.109, 13.434], [7.169, 4.708, 23.881], [5.42, 4.752, 21.918], [5.423, 0.75, 23.499], [7.339, 7.132, 16.386], [5.447, 4.78, 19.811], [1.038, 6.37, 13.332], [3.671, 1.896, 23.925], [0.172, 3.336, 22.399], [1.645, 1.853, 14.292], [5.082, 3.38, 16.199], [1.919, 4.748, 21.917], [8.213, 5.508, 18.032], [3.673, 8.586, 22.396], [1.922, 2.221, 22.108], [5.422, 7.473, 22.114], [1.919, 9.996, 21.912], [1.854, 9.991, 19.711], [6.996, 7.255, 18.515], [0.169, 9.956, 23.865], [0.172, 7.148, 23.925], [3.617, 4.043, 20.252], [1.427, 4.13, 17.939], [0.172, 8.585, 22.395], [9.091, 0.16, 16.018], [7.172, 3.341, 22.402], [0.467, 2.302, 18.446], [7.173, 7.15, 23.928], [3.672, 3.337, 22.399], [2.82, 6.375, 16.424], [8.272, 5.249, 16.094], [0.173, 1.897, 23.924], [8.92, 6.002, 23.502], [5.424, 2.224, 22.113], [7.035, 3.41, 20.177], [8.963, 9.691, 19.672], [5.423, 6.001, 23.503], [8.922, 2.225, 22.111], [0.17, 4.706, 23.87], [10.415, 8.468, 15.528], [1.703, 5.036, 19.844], [8.973, 2.974, 18.341], [1.922, 7.47, 22.11], [0.944, 3.749, 14.371], [7.171, 8.59, 22.399], [7.044, 9.472, 14.422], [5.602, 7.201, 14.08], [1.189, 8.574, 13.807], [0.268, 2.099, 10.561], [10.354, 0.087, 11.24], [7.926, 5.947, 14.084], [8.543, 8.684, 17.976], [9.841, 8.698, 12.725], [3.182, 3.273, 15.627], [5.552, 3.73, 18.042], [9.824, 4.981, 13.542], [10.354, 0.272, 18.537], [1.82, 10.246, 14.948], [0.202, 3.418, 20.251], [1.985, 1.388, 19.38], [5.445, 8.737, 18.122], [10.43, 5.934, 19.801], [8.413, 8.786, 15.855], [6.973, 2.146, 18.399], [6.033, 4.845, 15.275], [1.667, 4.797, 16.046], [3.556, 7.569, 17.911], [8.275, 1.599, 14.112]]}, "structure_after_r2SCAN": {"cell_angstrom": [10.5, 10.5, 29.0], "elements": "O Si O O O O O O O O O O O Si Si Si O O Si Si O O O O Si Si O Si Si O Si O Si O O O O Si O Si Si O O O Si O O O O O Si O O O O O O O Si O Si O Si O O Si Si Si Si O O O Hf O O Hf Hf O O O O O O O O O O O O Hf O O O Hf O Hf O O O O O O Hf O Hf O O Hf Hf Hf O O Hf O O O Hf Hf O O O O Hf O Hf Hf O Hf O Hf O Hf O O Hf Hf O O O Hf O O O Hf O O Zr O Pr O O O O O Zr O O O O O O Zr Zr O Zr Zr Pr", "tags": "01100111000100001100110111110001100100111000001010010110000111100011001111121122222111212221111211212221112211212222112211212122112221122211121211111111111111111111111", "positions_angstrom": [[9.02, 7.674, 5.954], [8.651, 7.676, 11.812], [3.494, 8.222, 10.541], [6.569, 7.898, 8.564], [5.704, 0.952, 7.605], [1.891, 9.649, 12.133], [7.075, 7.945, 12.122], [2.856, 1.334, 9.916], [7.184, 9.766, 6.016], [5.627, 4.313, 5.388], [6.888, 3.154, 7.272], [1.097, 4.342, 11.579], [9.786, 10.264, 5.913], [10.114, 6.482, 6.292], [3.222, 9.884, 6.234], [6.782, 3.162, 5.644], [9.112, 6.169, 11.828], [0.653, 1.566, 16.275], [4.653, 4.762, 6.653], [9.652, 3.538, 5.928], [5.458, 5.838, 10.14], [1.263, 6.956, 10.683], [3.261, 10.345, 7.786], [6.215, 2.358, 9.597], [6.017, 8.468, 13.24], [2.146, 7.882, 9.658], [1.526, 9.422, 9.491], [1.678, 5.834, 11.828], [9.175, 4.836, 8.55], [6.327, 1.685, 5.154], [5.993, 0.391, 6.081], [6.779, 10.222, 9.724], [3.308, 8.775, 12.094], [0.166, 2.249, 5.787], [3.303, 5.57, 6.229], [2.867, 7.772, 13.286], [5.41, 5.811, 7.619], [2.508, 6.942, 6.646], [5.014, 1.098, 11.391], [4.637, 4.962, 11.249], [7.631, 8.967, 9.207], [2.224, 7.022, 8.238], [3.272, 8.268, 6.153], [9.987, 6.098, 7.884], [8.67, 9.215, 6.444], [1.891, 0.118, 5.612], [8.708, 8.463, 10.349], [4.352, 3.371, 7.49], [7.683, 1.051, 11.686], [10.084, 5.055, 5.482], [0.534, 0.724, 6.316], [9.813, 4.382, 9.882], [1.067, 7.062, 5.934], [2.788, 1.894, 12.613], [5.656, 4.806, 12.521], [8.748, 9.251, 8.066], [8.274, 3.358, 5.072], [9.363, 3.619, 7.511], [5.638, 2.512, 8.078], [4.093, 3.491, 10.817], [6.466, 1.069, 10.629], [3.292, 5.705, 11.757], [10.386, 3.4, 10.983], [4.597, 10.316, 5.514], [0.81, 0.624, 7.946], [6.348, 6.304, 8.819], [3.642, 1.973, 11.246], [6.147, 5.66, 13.804], [2.168, 0.381, 8.835], [7.698, 5.417, 8.814], [4.79, 9.278, 12.562], [9.293, 3.321, 12.182], [0.366, 10.038, 16.418], [2.321, 6.495, 19.164], [1.754, 9.031, 17.623], [1.534, 0.533, 23.26], [8.549, 4.503, 19.554], [6.781, 5.77, 19.905], [3.283, 6.932, 23.692], [3.282, 9.739, 23.633], [6.781, 9.741, 23.64], [6.784, 1.682, 23.691], [3.283, 4.49, 23.638], [6.25, 1.864, 16.004], [8.426, 3.503, 14.724], [9.953, 5.463, 15.583], [8.523, 4.536, 21.684], [7.206, 0.415, 19.325], [8.532, 7.258, 21.877], [8.532, 0.536, 23.263], [5.032, 9.784, 21.679], [6.807, 8.457, 19.974], [4.818, 6.088, 18.239], [5.192, 9.831, 19.459], [4.888, 0.966, 18.497], [1.533, 5.784, 23.265], [-0.151, 8.704, 20.091], [3.326, 8.98, 19.899], [8.522, 9.785, 21.679], [-0.13, 0.995, 13.333], [6.781, 4.492, 23.646], [5.032, 4.536, 21.684], [5.034, 0.535, 23.264], [7.065, 6.94, 16.191], [5.077, 4.569, 19.572], [0.913, 6.228, 13.246], [3.283, 1.68, 23.69], [-0.216, 3.121, 22.165], [1.496, 1.74, 14.213], [4.841, 3.207, 15.935], [1.531, 4.532, 21.682], [7.971, 5.407, 17.86], [3.285, 8.37, 22.162], [1.534, 2.006, 21.873], [5.033, 7.257, 21.879], [1.53, 9.781, 21.677], [1.481, 9.82, 19.518], [6.652, 7.056, 18.302], [-0.219, 9.74, 23.63], [-0.216, 6.932, 23.69], [3.255, 3.815, 20.014], [1.098, 3.96, 17.737], [-0.216, 8.369, 22.161], [8.869, -0.066, 15.845], [6.783, 3.126, 22.168], [0.14, 2.136, 18.233], [6.784, 6.934, 23.693], [3.284, 3.121, 22.164], [2.535, 6.27, 16.241], [8.036, 5.047, 15.943], [-0.215, 1.681, 23.69], [8.532, 5.786, 23.268], [5.035, 2.008, 21.879], [6.668, 3.191, 19.941], [8.609, 9.507, 19.452], [5.034, 5.785, 23.268], [8.533, 2.009, 21.876], [-0.218, 4.49, 23.636], [10.267, 8.284, 15.432], [1.363, 4.86, 19.626], [8.623, 2.819, 18.053], [1.533, 7.255, 21.875], [0.729, 3.618, 14.226], [6.783, 8.375, 22.165], [6.881, 9.34, 14.301], [5.423, 7.092, 13.881], [1.045, 8.421, 13.737], [0.306, 1.991, 10.422], [10.23, 0.01, 11.202], [7.764, 5.868, 13.965], [8.218, 8.496, 17.771], [9.67, 8.605, 12.72], [2.921, 3.097, 15.468], [5.278, 3.564, 17.77], [9.631, 4.852, 13.389], [10.023, 0.102, 18.353], [1.641, 10.108, 14.84], [-0.185, 3.196, 20.023], [1.645, 1.21, 19.171], [5.104, 8.558, 17.901], [10.084, 5.723, 19.642], [8.229, 8.535, 15.681], [6.648, 1.945, 18.167], [5.829, 4.72, 15.12], [1.4, 4.683, 15.874], [3.239, 7.428, 17.764], [8.125, 1.38, 14.054]]}, "notes_on_the_results": {"known_limit": "Where our DFT code holds a lanthanide's 4f shell in the core, it uses pslibrary's PAW files with an added f projector. That projector was set by agreement with VASP, so a repeat in VASP isn't wholly independent. "}, "run_times": ["melt and quench of 2 cells with the learned potential PET-MAD, 64 runs (167 atoms): 2,138 to 7,939 s each on 4 vCPUs (AMD EPYC, Intel Xeon).", "r²SCAN relaxation in our DFT code, 128 runs (167 atoms): 136 to 1,283 s each on 16 vCPUs (AMD EPYC, Intel Xeon).", "HSE06 single point in our DFT code, 4 runs (167 atoms): 531 to 1,352 s each on 16 vCPUs (AMD EPYC, Intel Xeon)."]}